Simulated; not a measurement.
{"material": "amorphous Be₀.₈Ti₀.₂O₁.₂ on InGaAs₂", "family": "amorphous insulators on silicon, germanium and other cubic channels", "design": {"channel": "InGaAs2", "host": "Be", "guest": "Ti", "share": 0.2, "nitrogen": 0}, "what": "one periodic stack of amorphous Be₀.₈Ti₀.₂O₁.₂ and InGaAs₂(001), with two interfaces", "formula": "Be68Ga24In24Ti17As40O114", "method": "A stack is periodic, with two abrupt interfaces on InGaAs₂(001), and has no native oxide, interlayer, hydrogen or fixed charge. Both of the channel's faces end in Ga and In. The insulator has just enough extra anions to take the electrons of the faces' cut bonds. The channel is an unstrained, ordered cell of eight atoms, and not a random alloy. The insulator was melted and quenched between the faces by the learned potential PET-MAD, with every mass set to 25 u, under restraints that keep the channel whole, its back bonds free of anions, the anions apart and the film unpolarised. Then r²SCAN relaxed it for up to about eight steps at one k-point, with the channel's inner planes held, and lined up the two sides by the potentials at their atoms. The insulator's edges are medians over 6 cells of the glass alone, which PET-MAD quenched and r²SCAN relaxed. They are from PBE0 with 1/ε∞ of exact exchange, in one snapshot of PET-MAD's zero-point and 300 K vibrations. The channel's edges are HSE06's at r²SCAN's lattice, with the valence edge raised as spin–orbit coupling raises r²SCAN's. The code is our DFT code, but for the channel's lattice and spin–orbit shift and the glass's ε∞, which are VASP's.", "check_against_measurements": {"summary": "This method failed its check, against internal photoemission from one group on 12 channels and photoemission from seven groups on silicon. Between channels, a change in the insulator's conduction edge over the channel's valence edge was 0.68 eV off (root mean square), where 0.5 was allowed and predicting no change gives 0.70. A change of insulator was 0.69 eV off for electrons, against 0.64, and 0.87 for holes, against 0.92. Without silica, both were about twice as far off as predicting no change. Against internal photoemission, the conduction edges of insulators other than silica lay 0.5 eV too low on silicon, on average, and 0.5 eV too high on germanium. Barriers for holes were 0.7 eV too high on average, and Al₂O₃'s and HfO₂'s on silicon 0.9 to 2.3 eV too high. Nine of the alloy channels weren't compared, SiGe among them. The channel's gap, which the barrier for electrons subtracts, is unchecked, as are the density, the permittivity and the bonds.", "properties": {}}, "caveats": ["The potential feels no long-range field, and it sets where the ions near the interface end up, and so the interface's dipole. Melting eight pairs again in r²SCAN moved their mean barriers by up to 0.7 eV, and the standard errors leave that out.", "A stack has a gap if r²SCAN gives it over 0.3 eV at its one k-point. The others are averaged in, and the mean is unsound if they are the majority.", "By our own rule, a cell is partly crystallised if its cations' strongest Bragg peak is over half a perfect crystal's. Glassy ones have 0.15 to 0.4 of it, and some lie between.", "The hybrid's gaps of these glasses can miss those of real films by about 2 eV either way. Silica's is 9.9 eV against a measured 8.9 (Afanas'ev and Stesmans, 2000)."], "this_stack": {"electron_barrier_ev": 2.568, "hole_barrier_ev": 3.038, "r2scan_gap_at_one_k_point_ev": 1.54}, "mean_of_all_stacks": {"electron_barrier_ev": 2.353, "hole_barrier_ev": 3.252, "percent_with_a_gap": 100.0}, "partly_crystallised": false, "strongest_bragg_peak_of_the_cations": 0.158, "mean_atom_of_the_channel_faces": {"bonds_to_insulator_anions": 2.125, "bonds_to_insulator_cations": 0.312, "bonds_along_the_face": 0.0, "share_with_under_four_bonds": 0.0}, "largest_force_left_ev_angstrom": 0.129, "quench_ps": 14.7, "structure_from_learned_potential": {"lattice_angstrom": [[11.782, 0.0, 0.0], [0.0, 11.782, 0.0], [0.0, 0.0, 30.699]], "sites_fractional": [["Ga", 0.9966, 0.9646, 0.4718], ["In", 0.2171, 0.2544, 0.4883], ["Ga", 0.0178, 0.5148, 0.4744], ["In", 0.2317, 0.7319, 0.4713], ["Ga", 0.5222, 0.0194, 0.4808], ["In", 0.7393, 0.2213, 0.4909], ["Ga", 0.5381, 0.5195, 0.4864], ["In", 0.7457, 0.7687, 0.4728], ["As", 0.116, 0.3753, 0.4293], ["As", 0.3792, 0.1369, 0.4395], ["As", 0.1217, 0.87, 0.4212], ["As", 0.3979, 0.622, 0.4359], ["As", 0.6232, 0.3685, 0.4395], ["As", 0.8907, 0.1259, 0.4364], ["As", 0.6081, 0.8869, 0.4281], ["As", 0.8841, 0.63, 0.4306], ["Ga", 0.9984, 0.2486, 0.3839], ["In", 0.261, 0.0105, 0.3839], ["Ga", 0.9965, 0.746, 0.3805], ["In", 0.2572, 0.5037, 0.3846], ["Ga", 0.4972, 0.252, 0.3874], ["In", 0.7558, 0.0077, 0.3841], ["Ga", 0.4988, 0.7502, 0.3838], ["In", 0.7508, 0.497, 0.3859], ["As", 0.1151, 0.125, 0.3358], ["As", 0.385, 0.375, 0.3358], ["As", 0.1151, 0.625, 0.3358], ["As", 0.385, 0.875, 0.3358], ["As", 0.6151, 0.125, 0.3358], ["As", 0.885, 0.375, 0.3358], ["As", 0.6151, 0.625, 0.3358], ["As", 0.885, 0.875, 0.3358], ["Ga", 0.0, 0.0, 0.2878], ["In", 0.25, 0.25, 0.2878], ["Ga", 0.0, 0.5, 0.2878], ["In", 0.25, 0.75, 0.2878], ["Ga", 0.5, 0.0, 0.2878], ["In", 0.75, 0.25, 0.2878], ["Ga", 0.5, 0.5, 0.2878], ["In", 0.75, 0.75, 0.2878], ["As", 0.1151, 0.375, 0.2399], ["As", 0.385, 0.125, 0.2399], ["As", 0.1151, 0.875, 0.2399], ["As", 0.385, 0.625, 0.2399], ["As", 0.6151, 0.375, 0.2399], ["As", 0.885, 0.125, 0.2399], ["As", 0.6151, 0.875, 0.2399], ["As", 0.885, 0.625, 0.2399], ["Ga", 0.0, 0.25, 0.1919], ["In", 0.25, 0.0, 0.1919], ["Ga", 0.0, 0.75, 0.1919], ["In", 0.25, 0.5, 0.1919], ["Ga", 0.5, 0.25, 0.1919], ["In", 0.75, 0.0, 0.1919], ["Ga", 0.5, 0.75, 0.1919], ["In", 0.75, 0.5, 0.1919], ["As", 0.1151, 0.125, 0.1439], ["As", 0.385, 0.375, 0.1439], ["As", 0.1151, 0.625, 0.1439], ["As", 0.385, 0.875, 0.1439], ["As", 0.6151, 0.125, 0.1439], ["As", 0.885, 0.375, 0.1439], ["As", 0.6151, 0.625, 0.1439], ["As", 0.885, 0.875, 0.1439], ["Ga", 0.9918, 0.0069, 0.0957], ["In", 0.2399, 0.2579, 0.0944], ["Ga", 0.0009, 0.4979, 0.0965], ["In", 0.2484, 0.7528, 0.095], ["Ga", 0.4987, 0.0019, 0.0981], ["In", 0.7555, 0.2456, 0.0966], ["Ga", 0.4954, 0.5078, 0.096], ["In", 0.7522, 0.7488, 0.0958], ["As", 0.1075, 0.383, 0.0404], ["As", 0.3804, 0.1271, 0.0518], ["As", 0.1165, 0.8845, 0.0468], ["As", 0.3851, 0.6349, 0.0441], ["As", 0.6253, 0.3908, 0.0524], ["As", 0.8998, 0.1416, 0.0478], ["As", 0.62, 0.8845, 0.05], ["As", 0.9034, 0.6333, 0.0501], ["Ga", 0.9974, 0.3039, 0.975], ["In", 0.2621, 0.9963, 0.9993], ["Ga", 0.0236, 0.7515, 0.9968], ["In", 0.2236, 0.5363, 0.9974], ["Ga", 0.5207, 0.2448, 0.0151], ["In", 0.7472, 0.0286, 0.0072], ["Ga", 0.4879, 0.7893, 0.0023], ["In", 0.7774, 0.5003, 0.0054], ["O", 0.3096, 0.5178, 0.6804], ["O", 0.3056, 0.5284, 0.5916], ["O", 0.3584, 0.2007, 0.7313], ["O", 0.9372, 0.3245, 0.5931], ["Be", 0.8788, 0.2062, 0.8377], ["O", 0.7098, 0.9525, 0.6706], ["Be", 0.6355, 0.3056, 0.8058], ["Be", 0.6131, 0.1526, 0.7303], ["Be", 0.1946, 0.6944, 0.92], ["Ti", 0.7523, 0.6032, 0.6248], ["O", 0.8569, 0.3716, 0.9706], ["O", 0.9394, 0.3145, 0.8573], ["O", 0.5668, 0.2583, 0.7652], ["Be", 0.4933, 0.7415, 0.6072], ["O", 0.1326, 0.599, 0.4989], ["Be", 0.0798, 0.1236, 0.9266], ["Be", 0.4391, 0.9621, 0.9238], ["Be", 0.568, 0.9361, 0.8644], ["Ti", 0.987, 0.7255, 0.7216], ["O", 0.1334, 0.6716, 0.9653], ["O", 0.7803, 0.9781, 0.5875], ["O", 0.2504, 0.5515, 0.782], ["O", 0.9749, 0.0986, 0.589], ["O", 0.0169, 0.7472, 0.6658], ["O", 0.1223, 0.694, 0.7452], ["O", 0.1934, 0.0927, 0.9493], ["O", 0.1236, 0.6611, 0.5884], ["Be", 0.5348, 0.5376, 0.5817], ["O", 0.7536, 0.2745, 0.8262], ["O", 0.765, 0.7625, 0.6335], ["Ti", 0.8546, 0.2259, 0.6942], ["O", 0.9303, 0.2885, 0.7516], ["Be", 0.604, 0.5169, 0.7092], ["O", 0.4441, 0.9674, 0.5266], ["Be", 0.3815, 0.56, 0.6386], ["O", 0.5156, 0.8653, 0.7006], ["O", 0.1778, 0.0487, 0.8082], ["O", 0.733, 0.2258, 0.924], ["Be", 0.1152, 0.5874, 0.7821], ["Be", 0.0341, 0.2763, 0.8874], ["O", 0.8153, 0.1133, 0.8698], ["Be", 0.0778, 0.7531, 0.8365], ["O", 0.248, 0.9726, 0.5725], ["Be", 0.919, 0.8621, 0.7876], ["Be", 0.163, 0.9257, 0.5402], ["O", 0.2234, 0.8414, 0.6519], ["Ti", 0.7801, 0.7914, 0.8541], ["O", 0.068, 0.2437, 0.5301], ["Be", 0.2929, 0.1477, 0.9229], ["Be", 0.6778, 0.6602, 0.5467], ["O", 0.2532, 0.8288, 0.8006], ["Be", 0.9922, 0.3427, 0.5472], ["O", 0.758, 0.5547, 0.5663], ["Be", 0.8153, 0.7215, 0.9465], ["O", 0.5453, 0.0169, 0.8277], ["O", 0.8825, 0.6073, 0.7263], ["O", 0.9113, 0.5728, 0.6234], ["O", 0.8514, 0.74, 0.7974], ["O", 0.8374, 0.6493, 0.8709], ["O", 0.0178, 0.001, 0.6676], ["Be", 0.7303, 0.8241, 0.6783], ["Be", 0.8858, 0.5518, 0.5501], ["O", 0.4266, 0.0055, 0.7624], ["Be", 0.0922, 0.6843, 0.5363], ["Ti", 0.3634, 0.566, 0.7343], ["O", 0.9501, 0.6702, 0.543], ["Be", 0.4524, 0.3144, 0.7379], ["Be", 0.8935, 0.7928, 0.5375], ["Ti", 0.251, 0.1677, 0.7751], ["O", 0.1241, 0.4562, 0.6252], ["O", 0.3704, 0.3915, 0.8413], ["O", 0.4969, 0.4699, 0.5415], ["O", 0.1662, 0.7442, 0.8754], ["O", 0.0326, 0.4786, 0.7628], ["O", 0.5311, 0.7514, 0.9463], ["Be", 0.221, 0.7934, 0.7493], ["O", 0.1369, 0.3688, 0.6948], ["Ti", 0.5521, 0.1743, 0.9319], ["Be", 0.9729, 0.1532, 0.7635], ["O", 0.5398, 0.3863, 0.7006], ["Ti", 0.3735, 0.8285, 0.6673], ["Be", 0.5714, 0.7531, 0.7294], ["O", 0.4588, 0.8695, 0.6113], ["O", 0.9641, 0.17, 0.9445], ["O", 0.3819, 0.8847, 0.9697], ["Ti", 0.5116, 0.4055, 0.8668], ["O", 0.3405, 0.7673, 0.727], ["Be", 0.078, 0.0984, 0.8345], ["Be", 0.7227, 0.0337, 0.6313], ["O", 0.7419, 0.8052, 0.9211], ["Be", 0.79, 0.5573, 0.9032], ["Be", 0.8628, 0.0098, 0.8427], ["O", 0.8341, 0.4959, 0.8081], ["Be", 0.2219, 0.3612, 0.9221], ["O", 0.3606, 0.1684, 0.8224], ["O", 0.3108, 0.3185, 0.5379], ["O", 0.4002, 0.1278, 0.6135], ["O", 0.8789, 0.9015, 0.8751], ["Ti", 0.1829, 0.9702, 0.6791], ["O", 0.1612, 0.9173, 0.7359], ["Be", 0.9472, 0.9794, 0.7078], ["Be", 0.7457, 0.7104, 0.7659], ["Ti", 0.9902, 0.7064, 0.6107], ["Be", 0.4391, 0.0711, 0.8088], ["O", 0.5162, 0.6167, 0.7248], ["O", 0.9267, 0.8674, 0.7334], ["O", 0.5797, 0.2786, 0.6257], ["O", 0.4896, 0.2911, 0.9576], ["O", 0.1838, 0.1152, 0.644], ["Be", 0.7797, 0.0149, 0.7599], ["Be", 0.4064, 0.779, 0.9279], ["Ti", 0.3933, 0.9909, 0.5806], ["O", 0.5829, 0.6606, 0.5857], ["O", 0.4335, 0.6857, 0.8313], ["O", 0.3035, 0.3204, 0.6316], ["O", 0.6384, 0.6344, 0.4986], ["Be", 0.6862, 0.5192, 0.7955], ["O", 0.9384, 0.8495, 0.5847], ["O", 0.6478, 0.0762, 0.5103], ["O", 0.2829, 0.4671, 0.9397], ["Be", 0.5227, 0.1521, 0.6357], ["Ti", 0.9991, 0.3774, 0.6452], ["O", 0.7007, 0.459, 0.7456], ["O", 0.573, 0.9599, 0.9145], ["O", 0.6592, 0.6491, 0.797], ["Be", 0.1808, 0.5503, 0.5997], ["O", 0.8808, 0.0818, 0.7312], ["O", 0.705, 0.7591, 0.7213], ["Ti", 0.3726, 0.3905, 0.5816], ["Be", 0.7879, 0.3448, 0.9282], ["O", 0.8138, 0.0101, 0.947], ["O", 0.9591, 0.1164, 0.8122], ["Be", 0.1497, 0.9249, 0.7911], ["O", 0.7529, 0.7757, 0.5461], ["Be", 0.4308, 0.867, 0.747], ["Ti", 0.0924, 0.3363, 0.7479], ["O", 0.328, 0.674, 0.9199], ["O", 0.5691, 0.2486, 0.8744], ["O", 0.0828, 0.0189, 0.5188], ["Be", 0.8314, 0.3907, 0.8465], ["Be", 0.556, 0.7304, 0.8147], ["O", 0.9494, 0.4522, 0.5245], ["O", 0.4106, 0.0915, 0.9269], ["O", 0.879, 0.3922, 0.6852], ["Be", 0.7786, 0.8416, 0.5899], ["O", 0.5359, 0.8234, 0.7758], ["Be", 0.5988, 0.9789, 0.6975], ["Ti", 0.8762, 0.4643, 0.7476], ["O", 0.1511, 0.8032, 0.5251], ["O", 0.0911, 0.3461, 0.9269], ["Be", 0.3333, 0.2672, 0.8538], ["O", 0.7739, 0.4335, 0.8915], ["Be", 0.681, 0.2118, 0.6074], ["O", 0.6048, 0.4327, 0.821], ["Be", 0.8473, 0.8961, 0.9268], ["Be", 0.0511, 0.1136, 0.6414], ["Be", 0.4123, 0.0781, 0.7151], ["O", 0.4856, 0.477, 0.6227], ["O", 0.7636, 0.2006, 0.5607], ["O", 0.2121, 0.3201, 0.7894], ["Be", 0.5628, 0.9606, 0.7812], ["O", 0.3951, 0.4246, 0.7568], ["O", 0.3895, 0.8709, 0.8877], ["Ti", 0.3193, 0.7692, 0.8494], ["O", 0.794, 0.1688, 0.638], ["O", 0.6068, 0.1283, 0.9883], ["O", 0.7775, 0.5997, 0.9505], ["O", 0.5337, 0.1033, 0.6897], ["Be", 0.712, 0.2109, 0.8711], ["O", 0.6228, 0.8157, 0.8543], ["O", 0.0392, 0.8633, 0.8107], ["Be", 0.6404, 0.3417, 0.73], ["O", 0.8147, 0.9491, 0.801], ["O", 0.0874, 0.1548, 0.8785], ["O", 0.8938, 0.8665, 0.495], ["O", 0.2867, 0.2623, 0.8999], ["Be", 0.904, 0.6193, 0.8244], ["O", 0.6737, 0.5279, 0.6629], ["O", 0.0363, 0.6334, 0.8211], ["Be", 0.5533, 0.3876, 0.6503], ["Be", 0.3744, 0.549, 0.9204], ["Be", 0.9136, 0.98, 0.5894], ["Be", 0.0483, 0.1224, 0.5467], ["Be", 0.2894, 0.1858, 0.6318], ["Be", 0.8363, 0.1259, 0.9235], ["Be", 0.2291, 0.4116, 0.6606], ["O", 0.104, 0.172, 0.7469], ["Be", 0.6914, 0.0717, 0.56], ["O", 0.7119, 0.2368, 0.7131], ["Be", 0.3061, 0.4302, 0.7959], ["O", 0.6513, 0.0265, 0.7488], ["O", 0.3394, 0.9916, 0.6859], ["O", 0.6162, 0.0861, 0.6045], ["O", 0.9155, 0.7989, 0.9594], ["O", 0.4928, 0.5105, 0.9059], ["Be", 0.8734, 0.2002, 0.5949], ["O", 0.4134, 0.6876, 0.6411], ["O", 0.996, 0.2253, 0.6618], ["Be", 0.6151, 0.8315, 0.9216]]}, "structure_after_r2scan": {"lattice_angstrom": [[11.782, 0.0, 0.0], [0.0, 11.782, 0.0], [0.0, 0.0, 30.699]], "sites_fractional": [["Ga", 0.9965, 0.9599, 0.4716], ["In", 0.2124, 0.2499, 0.4863], ["Ga", 0.0134, 0.513, 0.4759], ["In", 0.2313, 0.727, 0.4702], ["Ga", 0.5181, 0.015, 0.4798], ["In", 0.7369, 0.2136, 0.4903], ["Ga", 0.5364, 0.5154, 0.4856], ["In", 0.7441, 0.7664, 0.4726], ["As", 0.1107, 0.3743, 0.4289], ["As", 0.3781, 0.1368, 0.439], ["As", 0.1212, 0.8664, 0.4207], ["As", 0.398, 0.6192, 0.4352], ["As", 0.6225, 0.3631, 0.4396], ["As", 0.8913, 0.1232, 0.4366], ["As", 0.6056, 0.8836, 0.4276], ["As", 0.8827, 0.6283, 0.4309], ["Ga", 0.9966, 0.2471, 0.3836], ["In", 0.2599, 0.0091, 0.3841], ["Ga", 0.9948, 0.7441, 0.3805], ["In", 0.2548, 0.5015, 0.3851], ["Ga", 0.4971, 0.2512, 0.3869], ["In", 0.7543, 0.0056, 0.3846], ["Ga", 0.4976, 0.748, 0.3833], ["In", 0.749, 0.4946, 0.3864], ["As", 0.1151, 0.125, 0.3358], ["As", 0.385, 0.375, 0.3358], ["As", 0.1151, 0.625, 0.3358], ["As", 0.385, 0.875, 0.3358], ["As", 0.6151, 0.125, 0.3358], ["As", 0.885, 0.375, 0.3358], ["As", 0.6151, 0.625, 0.3358], ["As", 0.885, 0.875, 0.3358], ["Ga", 0.0, 0.0, 0.2878], ["In", 0.25, 0.25, 0.2878], ["Ga", 0.0, 0.5, 0.2878], ["In", 0.25, 0.75, 0.2878], ["Ga", 0.5, 0.0, 0.2878], ["In", 0.75, 0.25, 0.2878], ["Ga", 0.5, 0.5, 0.2878], ["In", 0.75, 0.75, 0.2878], ["As", 0.1151, 0.375, 0.2399], ["As", 0.385, 0.125, 0.2399], ["As", 0.1151, 0.875, 0.2399], ["As", 0.385, 0.625, 0.2399], ["As", 0.6151, 0.375, 0.2399], ["As", 0.885, 0.125, 0.2399], ["As", 0.6151, 0.875, 0.2399], ["As", 0.885, 0.625, 0.2399], ["Ga", 0.0, 0.25, 0.1919], ["In", 0.25, 0.0, 0.1919], ["Ga", 0.0, 0.75, 0.1919], ["In", 0.25, 0.5, 0.1919], ["Ga", 0.5, 0.25, 0.1919], ["In", 0.75, 0.0, 0.1919], ["Ga", 0.5, 0.75, 0.1919], ["In", 0.75, 0.5, 0.1919], ["As", 0.1151, 0.125, 0.1439], ["As", 0.385, 0.375, 0.1439], ["As", 0.1151, 0.625, 0.1439], ["As", 0.385, 0.875, 0.1439], ["As", 0.6151, 0.125, 0.1439], ["As", 0.885, 0.375, 0.1439], ["As", 0.6151, 0.625, 0.1439], ["As", 0.885, 0.875, 0.1439], ["Ga", 0.9928, 0.0058, 0.0952], ["In", 0.2418, 0.2557, 0.0939], ["Ga", 0.0031, 0.4956, 0.096], ["In", 0.2479, 0.7519, 0.0948], ["Ga", 0.4995, 0.0006, 0.0973], ["In", 0.756, 0.2452, 0.0962], ["Ga", 0.496, 0.5058, 0.0959], ["In", 0.7523, 0.7482, 0.0954], ["As", 0.1053, 0.3759, 0.0396], ["As", 0.3789, 0.1223, 0.0502], ["As", 0.1128, 0.8796, 0.0458], ["As", 0.3817, 0.6294, 0.0438], ["As", 0.622, 0.3854, 0.051], ["As", 0.9, 0.1395, 0.0466], ["As", 0.6178, 0.8802, 0.0485], ["As", 0.9022, 0.6291, 0.0497], ["Ga", 0.9942, 0.2903, 0.9743], ["In", 0.2589, 0.9904, 0.9984], ["Ga", 0.0218, 0.743, 0.9959], ["In", 0.2214, 0.53, 0.9963], ["Ga", 0.5195, 0.2384, 0.0132], ["In", 0.7474, 0.0237, 0.0063], ["Ga", 0.4803, 0.7827, 0.0028], ["In", 0.7797, 0.4886, 0.0059], ["O", 0.3073, 0.507, 0.6788], ["O", 0.3046, 0.5214, 0.5902], ["O", 0.3578, 0.1912, 0.729], ["O", 0.9324, 0.3145, 0.5915], ["Be", 0.8809, 0.1968, 0.8359], ["O", 0.7094, 0.944, 0.6703], ["Be", 0.6328, 0.2943, 0.8052], ["Be", 0.6105, 0.1432, 0.7292], ["Be", 0.1923, 0.6876, 0.9185], ["Ti", 0.7455, 0.5986, 0.6218], ["O", 0.8542, 0.3594, 0.9697], ["O", 0.9371, 0.3067, 0.8571], ["O", 0.5649, 0.2487, 0.7638], ["Be", 0.4927, 0.7319, 0.6072], ["O", 0.1339, 0.5937, 0.4979], ["Be", 0.0788, 0.1142, 0.9244], ["Be", 0.4386, 0.9551, 0.9257], ["Be", 0.542, 0.9121, 0.8655], ["Ti", 0.9854, 0.7175, 0.7216], ["O", 0.133, 0.6657, 0.9639], ["O", 0.7795, 0.9685, 0.5867], ["O", 0.2475, 0.539, 0.7801], ["O", 0.9723, 0.0909, 0.5876], ["O", 0.0092, 0.7299, 0.665], ["O", 0.1224, 0.6844, 0.7437], ["O", 0.1919, 0.0853, 0.9477], ["O", 0.1242, 0.6539, 0.5869], ["Be", 0.5357, 0.5276, 0.5811], ["O", 0.7523, 0.2638, 0.8247], ["O", 0.7638, 0.7562, 0.6325], ["Ti", 0.8514, 0.2202, 0.6918], ["O", 0.9296, 0.2829, 0.7483], ["Be", 0.6027, 0.5085, 0.7074], ["O", 0.4366, 0.9629, 0.5249], ["Be", 0.3798, 0.5504, 0.6374], ["O", 0.5139, 0.8561, 0.699], ["O", 0.1748, 0.0401, 0.8054], ["O", 0.7316, 0.213, 0.9224], ["Be", 0.113, 0.5772, 0.7804], ["Be", 0.0332, 0.2682, 0.8861], ["O", 0.8175, 0.1028, 0.8682], ["Be", 0.0739, 0.7442, 0.835], ["O", 0.2442, 0.961, 0.5736], ["Be", 0.9137, 0.8561, 0.7873], ["Be", 0.1608, 0.9186, 0.5398], ["O", 0.2197, 0.8302, 0.6514], ["Ti", 0.7683, 0.7706, 0.8548], ["O", 0.0665, 0.2376, 0.5291], ["Be", 0.2922, 0.1402, 0.9221], ["Be", 0.6764, 0.6513, 0.5448], ["O", 0.2504, 0.8198, 0.7995], ["Be", 0.9908, 0.3362, 0.5464], ["O", 0.7513, 0.545, 0.5635], ["Be", 0.8126, 0.7087, 0.9475], ["O", 0.5362, 0.9984, 0.828], ["O", 0.8804, 0.5996, 0.7272], ["O", 0.9079, 0.5638, 0.6147], ["O", 0.8446, 0.7344, 0.7979], ["O", 0.8335, 0.6326, 0.8704], ["O", 0.0147, 0.9903, 0.6656], ["Be", 0.7304, 0.8155, 0.6778], ["Be", 0.8875, 0.5445, 0.5556], ["O", 0.4227, 0.9957, 0.7607], ["Be", 0.0917, 0.6789, 0.5351], ["Ti", 0.3619, 0.5535, 0.7329], ["O", 0.9505, 0.6655, 0.5412], ["Be", 0.4506, 0.3027, 0.7366], ["Be", 0.8943, 0.7874, 0.5367], ["Ti", 0.2495, 0.1567, 0.7725], ["O", 0.1212, 0.4462, 0.6216], ["O", 0.3681, 0.3805, 0.8392], ["O", 0.4963, 0.4624, 0.5406], ["O", 0.1628, 0.7365, 0.8737], ["O", 0.0314, 0.4689, 0.7612], ["O", 0.5271, 0.7413, 0.9475], ["Be", 0.2194, 0.7844, 0.7481], ["O", 0.1345, 0.3623, 0.6919], ["Ti", 0.5527, 0.1655, 0.9306], ["Be", 0.9726, 0.1492, 0.7598], ["O", 0.5385, 0.3765, 0.6988], ["Ti", 0.3706, 0.819, 0.6663], ["Be", 0.5693, 0.7435, 0.7278], ["O", 0.4561, 0.859, 0.6097], ["O", 0.9621, 0.1578, 0.9424], ["O", 0.3782, 0.8786, 0.9678], ["Ti", 0.5082, 0.394, 0.8656], ["O", 0.3388, 0.7602, 0.7258], ["Be", 0.0757, 0.0941, 0.8317], ["Be", 0.7211, 0.0239, 0.6305], ["O", 0.7358, 0.79, 0.9224], ["Be", 0.7886, 0.5424, 0.9035], ["Be", 0.8438, 0.9909, 0.8445], ["O", 0.8319, 0.4856, 0.807], ["Be", 0.2205, 0.3531, 0.9211], ["O", 0.3577, 0.158, 0.8205], ["O", 0.3092, 0.3132, 0.5355], ["O", 0.3975, 0.118, 0.6121], ["O", 0.8657, 0.8845, 0.874], ["Ti", 0.1796, 0.9609, 0.6776], ["O", 0.1579, 0.9073, 0.7344], ["Be", 0.9436, 0.9709, 0.7061], ["Be", 0.7433, 0.7014, 0.765], ["Ti", 0.9902, 0.7004, 0.6084], ["Be", 0.4337, 0.0569, 0.808], ["O", 0.5131, 0.6063, 0.7233], ["O", 0.9234, 0.8598, 0.7323], ["O", 0.5756, 0.2668, 0.6237], ["O", 0.491, 0.2842, 0.9552], ["O", 0.1809, 0.1066, 0.6426], ["Be", 0.7789, 0.0124, 0.758], ["Be", 0.4073, 0.7698, 0.9263], ["Ti", 0.3896, 0.9809, 0.5796], ["O", 0.5829, 0.6516, 0.5856], ["O", 0.4276, 0.6743, 0.8281], ["O", 0.3014, 0.3113, 0.6292], ["O", 0.6321, 0.634, 0.4972], ["Be", 0.683, 0.5077, 0.7941], ["O", 0.9429, 0.8438, 0.5833], ["O", 0.6456, 0.0676, 0.5093], ["O", 0.28, 0.4611, 0.9381], ["Be", 0.52, 0.1398, 0.634], ["Ti", 0.9967, 0.3684, 0.6427], ["O", 0.6984, 0.4487, 0.7442], ["O", 0.571, 0.948, 0.9155], ["O", 0.6565, 0.6375, 0.7956], ["Be", 0.1792, 0.5416, 0.5972], ["O", 0.8797, 0.0762, 0.7284], ["O", 0.7027, 0.7496, 0.7204], ["Ti", 0.3712, 0.3834, 0.5791], ["Be", 0.7847, 0.3326, 0.9276], ["O", 0.8108, 0.9982, 0.9457], ["O", 0.9641, 0.1215, 0.8081], ["Be", 0.1455, 0.9154, 0.7898], ["O", 0.7526, 0.7674, 0.5458], ["Be", 0.4292, 0.8581, 0.7456], ["Ti", 0.0926, 0.3278, 0.7451], ["O", 0.3265, 0.668, 0.9169], ["O", 0.5686, 0.2375, 0.8723], ["O", 0.0847, 0.0141, 0.5181], ["Be", 0.8283, 0.3802, 0.8458], ["Be", 0.5524, 0.7185, 0.8127], ["O", 0.9501, 0.4481, 0.526], ["O", 0.4093, 0.0835, 0.9263], ["O", 0.8761, 0.3853, 0.6821], ["Be", 0.772, 0.8335, 0.5892], ["O", 0.534, 0.8128, 0.7742], ["Be", 0.5975, 0.9692, 0.697], ["Ti", 0.8746, 0.4548, 0.7466], ["O", 0.1498, 0.7975, 0.5238], ["O", 0.0901, 0.3349, 0.9267], ["Be", 0.3309, 0.2563, 0.8522], ["O", 0.7689, 0.4204, 0.8908], ["Be", 0.6782, 0.2008, 0.6061], ["O", 0.6019, 0.4215, 0.8199], ["Be", 0.8416, 0.8824, 0.9265], ["Be", 0.0483, 0.1044, 0.6399], ["Be", 0.4104, 0.068, 0.7133], ["O", 0.4845, 0.467, 0.6217], ["O", 0.7598, 0.1908, 0.5599], ["O", 0.2108, 0.3089, 0.787], ["Be", 0.5626, 0.9488, 0.7814], ["O", 0.3934, 0.4128, 0.7553], ["O", 0.4, 0.8613, 0.8847], ["Ti", 0.3173, 0.7589, 0.8478], ["O", 0.7909, 0.1592, 0.6366], ["O", 0.6059, 0.1218, 0.9872], ["O", 0.7791, 0.5858, 0.9505], ["O", 0.5319, 0.093, 0.6883], ["Be", 0.7116, 0.2002, 0.8695], ["O", 0.6149, 0.7989, 0.8526], ["O", 0.0354, 0.8544, 0.8095], ["Be", 0.6387, 0.3322, 0.7286], ["O", 0.8153, 0.9487, 0.7987], ["O", 0.0871, 0.1468, 0.8764], ["O", 0.8913, 0.8645, 0.495], ["O", 0.2869, 0.2547, 0.8988], ["Be", 0.9007, 0.6077, 0.8236], ["O", 0.6749, 0.527, 0.6626], ["O", 0.0323, 0.6248, 0.819], ["Be", 0.5434, 0.372, 0.6489], ["Be", 0.3716, 0.5415, 0.9183], ["Be", 0.9131, 0.9714, 0.5887], ["Be", 0.0475, 0.1165, 0.5459], ["Be", 0.2867, 0.1771, 0.6301], ["Be", 0.8366, 0.1133, 0.9222], ["Be", 0.2272, 0.4023, 0.6578], ["O", 0.1044, 0.1645, 0.7424], ["Be", 0.6892, 0.0619, 0.5588], ["O", 0.7092, 0.2273, 0.7116], ["Be", 0.3038, 0.4188, 0.7941], ["O", 0.6487, 0.0183, 0.7483], ["O", 0.3368, 0.9817, 0.684], ["O", 0.6144, 0.074, 0.6034], ["O", 0.9131, 0.7879, 0.958], ["O", 0.4893, 0.5022, 0.9035], ["Be", 0.8703, 0.1909, 0.5934], ["O", 0.4131, 0.6775, 0.6407], ["O", 0.9934, 0.2163, 0.6601], ["Be", 0.6128, 0.8249, 0.9265]]}, "definitions": "The barrier for holes is the channel's valence edge less the insulator's, and that for electrons is the insulator's conduction edge less the channel's. By our own rule, the glass's valence edge passes over one filled level for every 20 anions, which in oxides usually puts it 0.2 to 0.7 eV under the highest, and with nitrogen can put it further. Its conduction edge passes over up to as many empty levels that are spread over fewer than ten atoms.", "run_times": ["r²SCAN and HSE06 on the channel's crystal in our DFT code (8 atoms): 279 s on 16 vCPUs (AMD EPYC).", "melt, quench and vibrations of the glass with PET-MAD, 6 runs (132 atoms): 2,782 to 10,249 s each on 4 vCPUs (AMD EPYC).", "r²SCAN relaxation of the glass in our DFT code, 6 runs (132 atoms): 163 to 365 s each on 16 vCPUs (AMD EPYC, Intel Xeon).", "levels of the glass in our DFT code, once with HSE06 and twice with dielectric-dependent PBE0, 6 runs (132 atoms): 193 to 381 s each on 16 vCPUs (AMD EPYC).", "melt and quench of the insulator on the channel with PET-MAD, 10 runs (287 atoms): 1,102 to 2,551 s each on 16 vCPUs (AMD EPYC, Intel Xeon).", "r²SCAN relaxation of the stack in our DFT code, 10 runs (287 atoms): 243 to 424 s each on 16 vCPUs (AMD EPYC, Intel Xeon)."]}